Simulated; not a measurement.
{"formula": "YTa2Ga2", "space_group": "I4/mmm", "property": "electric field gradients and quadrupole couplings", "method": {"name": "r²SCAN", "program": "dft", "known_error": "In our tests on 74 crystals, 83 quadrupole couplings of various elements lay typically 10% from the measured ones, and within 25% four times in five, though small ones can be far off."}, "notes": ["The gradients are for atoms at rest. Vzz is the tensor's principal value of largest size. A coupling is the size of eQVzz/h, for the isotope's tabulated quadrupole moment Q (Stone, IAEA, INDC(NDS)-0833, 2021).", "Spin–orbit coupling is left out, which can move the gradients at and beside Ta. In our tests it moved some heavy elements' by next to nothing, and Bi's in Bi₂Se₃ by over half."], "caution": "Some of these results are doubtful; see the notes after them.", "structure": {"cell": {"a": 4.01, "c": 12.187}, "sites": [["Y", "2a", 0, 0, 0], ["Ta", "4d", 0, 0.5, 0.25], ["Ga", "4e", 0, 0, 0.3998]], "relaxed_in": "r²SCAN", "starting_structure": "a calculated one from the Alexandria database"}, "values": {"sites": {"Y": {"Vzz_1e21_V_per_m2": -4.11, "asymmetry": 0.0}, "Ta": {"Vzz_1e21_V_per_m2": 2.42, "asymmetry": 0.0, "isotope": "181Ta", "quadrupole_coupling_size_MHz": 186, "highest_NQR_line_MHz": 39.8}, "Ga": {"Vzz_1e21_V_per_m2": -1.98, "asymmetry": 0.0, "Vzz_axis": "along c (towards a neighbouring Ga)", "isotope": "69Ga", "quadrupole_coupling_size_MHz": 8.18, "highest_NQR_line_MHz": 4.09}}}, "ground_state": {"method": "r²SCAN", "program": "dft", "energy_above_hull_meV_per_atom": 106, "magnetic_order": "none"}, "notes_on_the_results": {"notes": ["By Löwdin's projections, Ga's p orbital along the axis of Vzz holds 0.87 electrons, and the two across it 0.87 each on average. These counts move charge from anions to cations, so they compare only between sites with like neighbours, and to about 0.03 electron. In our tests an imbalance of under 0.2 electron followed the gradient poorly.", "At Y and Ta, a coarser mesh of k-points may change the gradient by up to a quarter, or by 0.04 × 10²¹ V/m² where it is small."]}, "run_times": {"this_property": ["r²SCAN single point with electric field gradients, 2 runs (5 atoms): 44 s (1,944 k-points) and 64 s (4,000 k-points) on 4 vCPUs (Intel Xeon).", "r²SCAN single point (5 atoms, 864 k-points): 20 s on 4 vCPUs (Intel Xeon).", "Together these used 8.5 vCPU-minutes."]}}